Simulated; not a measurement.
{"formula": "Ti2Co2Ga", "space_group": "P4/mbm", "property": "relaxed structure and formation energy", "method": {"name": "r²SCAN", "program": "dft", "known_error": "On magnetic metals in our tests, it missed measured formation enthalpies by 0.08 eV per atom and volumes by 2% on average. Its competing phases and elements may have used any of our builds. Put on one zero, their energies agreed within 0.13 meV per atom in nine of ten, but about one magnetic run in fifty ended in another state."}, "notes": ["A learned potential took the relaxation's first steps, and DFT finished it. No distortion of lower symmetry was looked for, except any that an order of spins or orbitals brings, so the crystal may be unstable against one.", "The hull is built from a list of measured and predicted phases of these elements, in the same method. Most of those were relaxed by a learned potential and then loosely by DFT, which in a few left the potential's cell as it was.", "In our tests the cohesive energies of 22 transition metals missed by 0.4 eV per atom on average, and a compound carries its elements' errors in proportion.", "The states at the Fermi level are averaged over about 0.1 eV.", "The formation energy is relative to ω-Ti (lower in r²SCAN than its usual form), ferromagnetic fcc Co (lower in r²SCAN than its usual form) and α-Ga.", "Our list of phases has no other structure of this formula, so none was compared.", "r²SCAN puts the magnetic metals Cr, Fe and Co too low in energy beside many of their compounds, so one that has been made can seem unstable, most of all where that element is among its competing phases. In our tests, the formation energies of CoSb, Co₂P, Zr₂Co, HfCo₂, FeGe, FeSi and Cr₃Si lay about 0.1 to 0.2 eV per atom above measured ones, but those of Pt's alloys with Cr or Fe (CrPt₃, FePt, FePt₃ and Fe₃Pt) lay about as far below.", "r²SCAN can give a metal moments that are too large, or that the real one lacks, and can choose the wrong order."], "values": {"formation_energy_eV_per_atom": -0.328, "energy_above_hull_meV_per_atom": 153, "cohesive_energy_eV_per_atom": 4.66, "band_gap_eV": 0.0, "states_at_fermi_level_per_eV_per_atom": 0.88, "unenhanced_sommerfeld_coefficient_mJ_per_K2_per_mol_of_atoms": 2.07, "density_g_per_cm3": 6.96, "volume_Å3_per_atom": 13.53, "magnetic_order": "antiferromagnetic", "kind_of_order_is_decided_in_this_method": true, "net_moment_μB_per_formula_unit": 0.0, "dimensions_of_bonding": 3, "is_polar": false, "nearest_neighbours_Å": {"Ti–Co": 2.42, "Co–Ga": 2.64}, "neighbours": {"Ti": "6 Co (2 at 2.42 and 4 at 2.52 Å), 4 Ga at 2.92 Å and 3 Ti (2 at 2.96 and 1 at 3.21 Å)", "Co": "6 Ti (2 at 2.42 and 4 at 2.52 Å), 1 Co at 2.52 Å and 2 Ga at 2.64 Å", "Ga": "4 Co at 2.64 Å, 8 Ti at 2.92 Å and 2 Ga at 2.96 Å"}, "lowest_mixture_of_other_formulas": [{"formula": "Ti3Co4Ga", "space_group": "R-3m", "share_of_atoms": 0.6, "formation_energy_eV_per_atom": -0.463, "structure_is_from": "Alexandria"}, {"formula": "Ti5Ga3", "space_group": "I4/mcm", "share_of_atoms": 0.2, "formation_energy_eV_per_atom": -0.507, "structure_is_from": "the Materials Project"}, {"formula": "Co2TiGa", "space_group": "Fm-3m", "share_of_atoms": 0.2, "formation_energy_eV_per_atom": -0.509, "structure_is_from": "the Materials Project"}], "energy_above_that_mixture_meV_per_atom": 153}, "structure": {"cell": {"a": 6.755, "c": 2.965}, "sites": [["Ti", "4g", 0.1678, 0.6678, 0], ["Co", "4h", 0.3682, 0.8682, 0.5], ["Ga", "2b", 0, 0, 0.5]], "relaxed_in": "r²SCAN", "before_relaxation": {"source": "a calculated one from the Alexandria database", "space_group": "P4/mbm", "cell": {"a": 6.779, "c": 2.976}, "sites": [["Ti", "4g", 0.1687, 0.6687, 0], ["Co", "4h", 0.3685, 0.8685, 0.5], ["Ga", "2b", 0, 0, 0.5]]}}, "run_times": {"relaxation_and_ground_state": ["The learned potential PET-OMat, first guess at the structure, which DFT may not use (10 atoms): 9 s on 4 vCPUs (AMD EPYC).", "r²SCAN single point, 11 runs: from 5 s (10 atoms, 252 k-points, light settings) to 2.2 min (20 atoms, 128 k-points, spin-polarised, light settings) on 4 vCPUs, summing to 6.8 min.", "r²SCAN single point, 6 runs (spin-polarised): from 9 s (10 atoms, 648 k-points) to 41 s (20 atoms, 160 k-points, light settings) on 16 vCPUs, summing to 2.2 min.", "r²SCAN relaxation, 2 runs (10 atoms, 288 k-points, spin-polarised, 5 steps): 13 to 16 s each on 16 vCPUs.", "r²SCAN single point with band energies (10 atoms, 648 k-points, bands at 278 k-points, spin-polarised): 34 s on 16 vCPUs (Intel Xeon).", "Together these used 80 vCPU-minutes."]}}